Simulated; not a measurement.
{"formula": "SrS3", "space_group": "P-42_1m", "property": "Bader charges", "method": {"name": "r²SCAN, with Bader's analysis of the density", "program": "our DFT code", "known_error": "In our tests on over 100 crystals, our DFT code's and VASP's mean charges of an element differed by 0.01 e in the median, and by about 0.3 e at most, in perchlorates, where our DFT code's match a calculation with all the electrons."}, "notes": ["Sites are numbered by element in the order of the structure's list, and are given only where an element's atoms differ by 0.05 e or more.", "A Bader charge is not an oxidation state: in a salt it's usually smaller, and in an alloy it also counts how the atoms share the space.", "Our own script averages the atoms' charges, and gives any maximum of the density on a bond between two like atoms of a non-metal or metalloid to those atoms.", "The remaining notes are on the crystal's structure and ground state.", "The gap in r²SCAN is typically 20 to 30% too narrow, by our tests."], "caution": "The crystal's structure or ground state is in some doubt; see the notes after the results.", "values": {"mean_charges_e": {"Sr": 1.56, "S": -0.52}, "charges_of_unlike_sites_e": {"S1": -0.18, "S2": -0.69}, "mean_basin_volumes_Å3": {"Sr": 18.5, "S": 23.9}}, "structure": {"cell": {"a": 6.752, "c": 3.96}, "sites": [["Sr", "2a", 0, 0, 0], ["S", "2c", 0, 0.5, 0.1937], ["S", "4e", 0.1847, 0.6847, 0.4736]], "relaxed_in": "r²SCAN", "starting_structure": "a calculated one from the Materials Cloud three-dimensional crystals database, as copied in the data set Massive Atomic Diversity"}, "ground_state": {"method": "r²SCAN", "program": "our DFT code", "energy_above_hull_meV_per_atom": 40, "magnetic_order": "none"}, "notes_on_the_results": {"notes": ["The remaining notes are on the crystal's structure and ground state.", "Another structure of this formula, one from the Materials Project in space group Aea2, lies 7 meV per atom below the crystal."]}, "run_times": {"this_property": ["Our DFT code, r²SCAN single point with Bader charges (8 atoms, 216 k-points): 7 s on 4 vCPUs (AMD EPYC)."]}}